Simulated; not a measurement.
{"fragment": "SiCl3", "formula": "SiCl3", "covered_by": "Cl*, 6 in the cell, or 5.2 a nm²", "face": "NiSi₂(111)", "about": "Part of a network of reactions for the thermal atomic layer deposition of NiSi2 on itself. The slab was cut from the crystal at rev-vdW-DF2's lattice (a = 5.437 Å), and is 10.9 Å thick, with its lowest 50% of atoms held and Si outermost. In rev-vdW-DF2 it had the lowest surface energy of 18 endings of 9 low-index faces that aren't polar, each in its smallest cell, at chemical potentials midway between those of the film's equilibria with its two neighbouring solids. In rev-vdW-DF2's tests of this slab with Cl, CO and an adatom, a finer k-mesh than the energies' moved an energy of adsorption by up to 0.02 eV (2.5%), a wider cell (where the site was the same) by 0.009 eV (1.1%), and more held layers by 0.01 eV (1.2%), where the percentages are of those energies' mean size.", "method": "Plane-wave PAW DFT in our DFT code. rev-vdW-DF2 made the structures and vibrations, from starts that learned potentials proposed, and r²SCAN+rVV10, optB88-vdW and RPBE are single points on those structures. optB88-vdW is close kin to rev-vdW-DF2, so their agreement shows little. RPBE has no dispersion, so it binds large fragments too weakly, to the slab and to each other. A star marks what is adsorbed. Energies are electronic, with no zero-point energy unless they say so. PET-MAD ran with D3 dispersion. The slab is Ni36Si72, with its lowest 54 atoms held, in a cell of 1.15 nm² by 27.5 Å, with a dipole correction. Its k-mesh is 2×2 shifted for structures and 3×3 shifted for energies, which are extrapolated from a Gaussian smearing of 0.2 eV. Each energy had a search for lower electronic states. rev-vdW-DF2's also tested for a magnet, and the other methods have spin only where it found one. In a bond or a structure the slab's atoms are marked (s) and the layer's (l), and z is from the slab's highest atom under the layer alone. Atoms count as bonded within 1.22 times the sum of their covalent radii plus 0.1 Å, and hollows of different stacking aren't told apart. Wavenumbers are with the slab held still, so by the reduced mass the stretch of a bond to one of its atoms is too low, by up to about half where that atom is much the lighter. The layer is held still too, so the stretch of a heavy atom's bond to one of its light atoms can be several times too low. The layer's copies are spectators, and whatever the equation names is added to them. Every structure has that same count, which stay whole on the slab but are arranged anew, and its energy is taken against the layer alone, as its own search arranged it, which needn't be the lowest way. What is added can squeeze the spectators into the rest of a small cell, which can cost more than on a wide face at this coverage. Only a metal atom that is added, bare or in a complex, may bond to spectators, and not if one of its ligands is their like. Any other bond to one counts as another species, and so as another step. Whether such a layer would form, or last at a process's temperature, isn't tested here.", "the_layer_alone_in_rev-vdW-DF2": {"copies_by_their_bonds": {"Cl to 1 Si": 6}}, "known_errors": ["Against 9 binding energies of H, O and small molecules on Ru, Rh and Ir, derived from measurements, the mean absolute error was 0.33 eV (29% of the mean size) in rev-vdW-DF2, 0.49 (43%) in r²SCAN+rVV10, 0.33 (29%) in optB88-vdW and 0.29 (25%) in RPBE. In rev-vdW-DF2, all of them were too strong. RPBE's error is mostly that of NH₃ and two alkanes, which it binds too weakly or not at all. In rev-vdW-DF2, 7 differences between them of over 0.2 eV (0.61 on average) were 25% off, and 100% had the right sign. So rev-vdW-DF2 missed our pass mark (0.2 eV and 25%, with differences under 50% off and 85% right in sign). Trends between faces are barely tested. No measured case had a halogen, a precursor or a large ligand, or was on Mo or a compound.", "That check is of clean faces. Among spectators only two values were checked, water's binding among O on Ru and CO's barrier to burning among O on Rh (with 0.44 of a layer, against the measured 0.5), and the mean absolute error was 0.18 eV (20% of the mean size) in rev-vdW-DF2, 0.33 (37%) in r²SCAN+rVV10, 0.18 (21%) in optB88-vdW and 0.27 (30%) in RPBE. These are too few for a pass.", "A lower arrangement may exist. A fragment that is no step's reactant has seldom had such a start.", "Of 161 random states and tops on covered faces, a search twice as long from another seed found one lower by over 0.1 eV for 29 (18%), by 1.12 eV at most, and only a higher one for 25. It found one for 1 of the 2 that had none.", "In 14 random cases with no spin in the narrower cells, VASP's r²SCAN+rVV10 gave the saddles' heights over their two ends within 0.008 eV of this program's on average (1.0% of their mean size), and 0.04 eV at worst."], "search": "The learned potential PET-MAD relaxed 65 starts, and then 32 changes to the lowest. Some were set aside, as a spectator rose out of contact with the slab (9 starts); it broke up (3 starts). Another learned potential relaxed the lowest again. DFT relaxed 2 of the proposed structures.", "reaction": "3 HCl(g) + SiH4(g) → SiCl3* + 3.5 H2(g)", "its_energy_eV": {"covered": {"rev-vdW-DF2": -2.87, "r²SCAN+rVV10": -3.0, "optB88-vdW": -3.04, "RPBE": -1.5, "range": "1.54 eV, 59% of their mean size (0.17 eV without RPBE)", "signs": "agree"}, "clean": {"rev-vdW-DF2": -3.32, "r²SCAN+rVV10": -3.5, "optB88-vdW": -3.48, "RPBE": -2.31}}, "rise_from_the_clean_face_eV": {"rev-vdW-DF2": 0.46, "r²SCAN+rVV10": 0.5, "optB88-vdW": 0.44, "RPBE": 0.81, "range": "0.37 eV, 67% of their mean size (0.06 eV without RPBE)", "signs": "agree"}, "in_rev-vdW-DF2": {"bonded": "Si to 1 Si", "bonded_on_the_clean_face": "Si to 1 Si", "bonds_to_the_slab_Å": {"Si2–Si(s)": [2.4]}, "own_bonds_Å": {"Cl1–Si2": 2.08, "Si2–Cl3": 2.08, "Si2–Cl4": 2.05}, "bader_charge_e": -0.13, "bader_charges_e": {"Cl1": -0.7, "Si2": 1.99, "Cl3": -0.7, "Cl4": -0.71}, "work_function_eV": {"the_layer_alone": 5.64, "with_it": 5.63}, "wavenumbers_cm-1": "34 54 76 94 100 113 170 182 268 462 500 549", "to_the_nearest_spectators_Å": ["Cl3–Cl(l) 3.36", "Cl1–Cl(l) 3.37", "Cl4–Cl(l) 3.65"], "structure_Å": "Cl1 0.00 0.00 2.75; Si2 -1.62 1.22 2.29; Cl3 -3.25 0.01 2.75; Cl4 -1.62 2.75 3.65; Si(s) -1.62 1.98 0.02; Cl(l) -5.63 2.27 2.04; Cl(l) 2.38 2.27 2.04; Cl(l) 0.31 5.42 2.07"}, "run_times": ["a search for a fragment's layers with the learned potential PET-MAD (126 atoms): 3,204 s on 16 vCPUs (AMD EPYC).", "anneals by molecular dynamics, and relaxations with a learned potential, and not DFT (114 atoms): 96 s on one shared H100.", "relaxations with a learned potential, and not DFT, 2 runs (114 to 118 atoms): 1 s each on one shared H100.", "rev-vdW-DF2 relaxation of a slab in our DFT code, 5 runs (114 to 118 atoms): 76 to 124 s each on 16 vCPUs (AMD EPYC, Intel Xeon).", "rev-vdW-DF2 single point on a slab in our DFT code, with a search for lower electronic states, 3 runs (114 to 118 atoms): 34 to 427 s each on 16 vCPUs (AMD EPYC, Intel Xeon).", "a search for a fragment's poses with the learned potential PET-MAD (112 atoms): 646 s on 16 vCPUs (AMD EPYC).", "a search for a fragment's poses among spectators with the learned potential PET-MAD (118 atoms): 691 s on 16 vCPUs (Intel Xeon).", "r²SCAN+rVV10 single point on a slab in our DFT code, with a search for lower electronic states, 2 runs (114 to 118 atoms): 173 to 238 s each on 16 vCPUs (AMD EPYC).", "optB88-vdW single point on a slab in our DFT code, with a search for lower electronic states, 2 runs (114 to 118 atoms): 75 to 85 s each on 16 vCPUs (AMD EPYC).", "RPBE single point on a slab in our DFT code, with a search for lower electronic states, 2 runs (114 to 118 atoms): 47 to 59 s each on 16 vCPUs (AMD EPYC).", "rev-vdW-DF2 force constants of an adsorbate by finite differences in our DFT code (118 atoms): 511 s on 16 vCPUs (AMD EPYC)."]}